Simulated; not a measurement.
{"formula": "Sc2ZrNiCu2Al3", "space_group": "Amm2", "property": "relaxed structure and formation energy", "method": {"name": "r²SCAN", "program": "dft", "known_error": "On alloys and other crystals with few anions or none in our tests, it missed measured formation enthalpies by 0.05 eV per atom and volumes by 1.5% on average. Its competing phases and elements may have used any of our builds. Put on one zero, their energies agreed within 0.13 meV per atom in nine of ten, but about one magnetic run in fifty ended in another state."}, "notes": ["A learned potential took the relaxation's first steps, and DFT finished it. No distortion of lower symmetry was looked for, except any that an order of spins or orbitals brings, so the crystal may be unstable against one.", "The hull is built from a list of measured and predicted phases of these elements, in the same method. Most of those were relaxed by a learned potential and then loosely by DFT, which in a few left the potential's cell as it was.", "In our tests the cohesive energies of 22 transition metals missed by 0.4 eV per atom on average, and a compound carries its elements' errors in proportion.", "The states at the Fermi level are averaged over about 0.1 eV.", "A label such as Al1 counts that element's sites, in the structure's order.", "Our list of phases has no other structure of this formula, so none was compared."], "values": {"formation_energy_eV_per_atom": -0.552, "energy_above_hull_meV_per_atom": 7, "cohesive_energy_eV_per_atom": 4.66, "band_gap_eV": 0.0, "states_at_fermi_level_per_eV_per_atom": 0.66, "unenhanced_sommerfeld_coefficient_mJ_per_K2_per_mol_of_atoms": 1.55, "density_g_per_cm3": 5.07, "volume_Å3_per_atom": 16.31, "magnetic_order": "none", "dimensions_of_bonding": 3, "is_polar": true, "nearest_neighbours_Å": {"Ni–Al": 2.5, "Cu–Al": 2.55, "Sc–Ni": 2.7, "Zr–Ni": 2.71}, "neighbours": {"Sc": "1 Ni at 2.70 Å, 4 Cu (2 at 2.78 and 2 at 2.79 Å), 6 Al (4 at 3.04 and 2 at 3.06 Å), 2 Sc at 3.45 Å and 2 Zr at 3.47 and 3.48 Å", "Zr": "1 Ni at 2.71 Å, 4 Cu at 2.80 Å, 6 Al (2 at 3.00 and 4 at 3.04 Å) and 4 Sc (2 at 3.47 and 2 at 3.48 Å)", "Ni": "6 Al (2 at 2.50 and 4 at 2.51 Å), 2 Sc at 2.70 Å and 1 Zr at 2.71 Å", "Cu": "3 Al (1 at 2.55, 1 at 2.57 and 1 at 2.58 Å), 4 Sc (2 at 2.78 and 2 at 2.79 Å) and 2 Zr at 2.80 Å", "Al1": "2 Ni at 2.50 Å, 2 Cu at 2.57 Å, 2 Al at 2.75 Å, 2 Zr at 3.00 Å and 4 Sc at 3.06 Å", "Al2": "2 Ni at 2.51 Å, 2 Cu at 2.55 and 2.58 Å, 2 Al at 2.74 and 2.75 Å, 4 Sc at 3.04 Å and 2 Zr at 3.04 Å"}, "shortest_distances_of_other_pairs_Å": {"Cu–Cu": 3.8, "Zr–Zr": 3.88, "Ni–Ni": 3.88}, "lowest_mixture_of_other_formulas": [{"formula": "Sc3NiCu2Al3", "space_group": "P-62m", "share_of_atoms": 0.667, "formation_energy_eV_per_atom": -0.553, "structure_is_from": "OQMD"}, {"formula": "Zr3NiCu2Al3", "space_group": "P-62m", "share_of_atoms": 0.333, "formation_energy_eV_per_atom": -0.569, "structure_is_from": "OQMD"}], "energy_above_that_mixture_meV_per_atom": 7}, "structure": {"cell": {"a": 3.877, "b": 11.516, "c": 6.574}, "sites": [["Sc", "4d", 0, 0.2045, 0], ["Zr", "2a", 0, 0, 0.3872], ["Ni", "2a", 0, 0, 0.7988], ["Cu", "4e", 0.5, 0.1675, 0.2972], ["Al", "2b", 0.5, 0, 0.0387], ["Al", "4e", 0.5, 0.1191, 0.6764]], "relaxed_in": "r²SCAN", "before_relaxation": {"source": "a calculated one from the Open Quantum Materials Database", "space_group": "Amm2", "cell": {"a": 3.775, "b": 11.688, "c": 6.685}, "sites": [["Sc", "4d", 0, 0.205, 0], ["Zr", "2a", 0, 0, 0.385], ["Ni", "2a", 0, 0, 0.7974], ["Cu", "4e", 0.5, 0.1677, 0.2959], ["Al", "2b", 0.5, 0, 0.0395], ["Al", "4e", 0.5, 0.1203, 0.6741]]}}, "notes_on_the_results": {"notes": ["The formation energy is relative to hcp Sc (ferromagnetic in r²SCAN, unlike the real metal; the moments lower that metal by about 40 meV per Sc atom), ω-Zr (lower in r²SCAN than its usual form), ferromagnetic fcc Ni, fcc Cu and fcc Al.", "No lower state came from starting with parallel spins."]}, "run_times": {"relaxation_and_ground_state": ["The learned potential PET-OMat, first guess at the structure, which DFT may not use (9 atoms): 22 s on 4 vCPUs (AMD EPYC).", "r²SCAN single point, 5 runs (9 atoms): from 10 s (224 k-points, light settings) to 27 s (648 k-points) on 4 vCPUs (AMD EPYC), summing to 90 s.", "r²SCAN relaxation, 2 runs (9 atoms): 16 s (240 k-points, 7 steps) and 18 s (648 k-points, 5 steps) on 16 vCPUs (AMD EPYC).", "r²SCAN single point with band energies (9 atoms, 300 k-points, bands at 266 k-points): 15 s on 16 vCPUs (AMD EPYC).", "Together these used 21 vCPU-minutes."]}}